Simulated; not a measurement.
{"formula": "CuMoC2O4NH5", "space_group": "P-1", "property": "band gap and magnetic moments under pressure", "method": {"name": "r²SCAN, from cells of slightly less and more volume with the shape and atoms relaxed, at 0 K", "program": "dft", "known_error": "In our tests of r²SCAN on nine mostly stiff crystals without moments, the gap's dE/d ln V was on average 1.0 eV from the measured one and its dE/dP 7 meV per GPa, though a soft crystal's error per GPa can be many times that, and those tests say nothing of a magnet's slopes."}, "notes": ["The remaining notes are on the crystal's structure and ground state.", "r²SCAN binds monovalent Cu in oxides too weakly against divalent Cu and the metal, by about 0.1 eV for each Cu atom in our test against measurement. So it makes Cu₂O unstable against CuO and Cu, though the real one is stable.", "r²SCAN can choose the wrong magnetic order, or give one to a crystal that really has none."], "caution": "Some of these results are doubtful; see the notes after them.", "structure": {"cell": {"a": 5.589, "b": 6.809, "c": 9.21, "alpha": 100.68, "beta": 101.72, "gamma": 111.66}, "sites": [["N", "2i", 0.0539, 0.0123, 0.1629], ["H", "2i", 0.1103, 0.8849, 0.1636], ["H", "2i", 0.1968, 0.3165, 0.1155], ["H", "2i", 0.2772, 0.9334, 0.9318], ["H", "2i", 0.3603, 0.1943, 0.8979], ["H", "2i", 0.4477, 0.2281, 0.1833], ["Cu", "2i", 0.0642, 0.118, 0.3813], ["Mo", "2i", 0.1999, 0.6632, 0.3896], ["C", "2i", 0.2237, 0.0732, 0.9402], ["C", "2i", 0.2444, 0.1739, 0.1071], ["O", "2i", -0.0041, 0.6267, 0.6444], ["O", "2i", 0.0032, 0.8269, 0.4168], ["O", "2i", 0.2786, 0.6978, 0.2215], ["O", "2i", 0.5002, 0.761, 0.5374]], "relaxed_in": "r²SCAN", "starting_structure": "a measured one from the Crystallography Open Database"}, "values": {"gap_slope_with_pressure_meV_per_GPa": -45.6, "gap_slope_with_log_volume_eV": 1.06, "least_direct_gap_slope_with_log_volume_eV": 0.19, "log_moment_slope_with_log_volume": -0.01, "hydrostatic_bulk_modulus_GPa": 23.3}, "ground_state": {"method": "r²SCAN", "program": "dft", "energy_above_hull_meV_per_atom": 150, "band_gap_eV": 1.58, "magnetic_order": "antiferromagnetic"}, "notes_on_the_results": {"notes": ["With 2% less and more volume (steps of 0.02 in ln V), and the shape and atoms relaxed, in the same magnetic order, the pressure changes by +0.48 and −0.46 GPa, which is a bulk modulus of 23.3 GPa. Each 1% of volume changes a by 0.35%, b by 0.12% and c by 0.03%, and the angles too.", "The r²SCAN gap changes by −21 meV when squeezed and by +22 meV when stretched, so dE/d ln V is 1.06 eV and dE/dP is −45.6 meV per GPa.", "The least direct gap changes by −5 meV when squeezed and by +3 meV when stretched, so its dE/d ln V is 0.19 eV and its dE/dP is −8.0 meV per GPa.", "The integral of the spin density's size, which is 0.07 μB per atom, changes by +0.02% when squeezed and by −0.01% when stretched, so d ln m/d ln V is −0.01.", "A slope of under 1 eV in the volume is within the method's error, so even its sign is unsure.", "The remaining notes are on the crystal's structure and ground state.", "Without a U, the gap in r²SCAN of a compound with moments on an open d shell can be several times too narrow."]}, "run_times": {"this_property": ["r²SCAN relaxation in a fixed cell, 11 runs (56 atoms, 72 k-points, spin-polarised): from 90 s (5 steps) to 2.6 min (8 steps) on 16 vCPUs (AMD EPYC), summing to 23 min.", "r²SCAN single point with band energies, 3 runs (56 atoms, 72 k-points, spin-polarised): from 71 s (bands at 37 k-points) to 99 s (bands at 80 k-points) on 16 vCPUs (AMD EPYC), summing to 4.3 min.", "Together these used 7.3 vCPU-hours."]}}